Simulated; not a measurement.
{"formula": "Ba3CaSn2", "space_group": "Ibam", "property": "surface energy and band edges", "of": {"face": "(1 1 0)", "termination": "half a plane of Ba, with Ba at 0.74 Å beneath it as cut"}, "method": {"name": "r²SCAN on a slab, with HSE06 for the band edges that are marked so", "program": "dft", "known_error": "In our tests on ten faces, ionisation energies were on average 0.4 eV off in HSE06 and 0.8 in r²SCAN, and up to 1.1 and 1.7 too low (MgO), and seven faces' affinities 0.3 and 0.4 eV off on average, and up to 0.9 and 1.2; the surface energy is untested."}, "notes": ["The band edges are the crystal's own, and leave out the face's states in the gap.", "The cut leaves half of one plane on each side, and a face that ends in a whole plane can have very different values.", "The slab is bare and stoichiometric. A learned potential (PET-OMat) chose its cut and starting positions, from which r²SCAN relaxed it, with its middle held. A reconstruction may have been missed.", "The values leave out spin–orbit coupling."], "caution": "The crystal's structure or ground state is in some doubt; see the notes after the results.", "values": {"surface_energy_J_per_m2": 0.62, "ionisation_energy_eV": 2.05, "electron_affinity_eV": 1.75, "ionisation_energy_hse06_eV": 2.15, "electron_affinity_hse06_eV": 1.7, "gap_at_face_eV": 0.1, "empty_surface_states_below_conduction_bottom_eV": 0.21, "tensile_surface_stress_averaged_over_directions_N_per_m": 0.5, "outer_atoms_move_out_from_slab_middle_A": {"Ba": -0.08}}, "structure": {"cell": {"a": 7.947, "b": 17.17, "c": 7.553}, "sites": [["Ba", "4a", 0, 0, 0.25], ["Ba", "8j", 0.2141, 0.3167, 0], ["Ca", "4b", 0.5, 0, 0.25], ["Sn", "8j", 0.2264, 0.6164, 0]], "relaxed_in": "r²SCAN", "starting_structure": "a calculated one from the Alexandria database", "slab": {"atoms": 36, "thickness_A": 21.6, "surface_cell": {"a": 7.55, "b": 10.19, "gamma": 68.2}}}, "ground_state": {"method": "r²SCAN", "program": "dft", "energy_above_hull_meV_per_atom": 58, "magnetic_order": "none"}, "notes_on_the_results": {"notes": ["The cut breaks 8.4 Ba–Sn (3.47 to 3.51 Å) bonds per nm², besides 11.2 Ba–Ba (3.78 to 4.45 Å) and 2.8 Ba–Ca (3.97 Å) contacts, for the two new faces together.", "Another cut of this face gives 0.54 J/m², as the mean of its two sides.", "The remaining notes are on the crystal's structure and ground state.", "In r²SCAN, a gap as narrow as this crystal's is often half the real one, or less."]}, "run_times": {"this_property": ["The learned potential PET-OMat, first guess at the structure, which DFT may not use (12 atoms): 8 s on 4 vCPUs (Intel Xeon).", "The learned potential PET-OMat, screening and relaxations of candidate slabs, 3 runs (at most 128 atoms): from 46 s (1 face) to 3.0 min (12 faces) on 16 vCPUs (Intel Xeon), summing to 5.0 min.", "r²SCAN relaxation in a fixed cell, 8 runs (9 k-points, cell with vacuum): from 15 s (24 atoms, 4 steps) to 55 s (36 atoms, 6 steps) on 16 vCPUs, summing to 4.8 min.", "r²SCAN single point, 7 runs: from 27 s (12 atoms, 4×4×4 k-mesh) to 62 s (24 atoms, 16 k-points, cell with vacuum) on 4 vCPUs, summing to 4.9 min.", "r²SCAN single point, 10 runs (cell with vacuum): from 14 s (24 atoms, 6 k-points) to 34 s (36 atoms, 16 k-points) on 16 vCPUs, summing to 4.1 min.", "r²SCAN single point with band energies, 4 runs (36 atoms, cell with vacuum): from 51 s (16 k-points, bands at 16 k-points) to 88 s (12 k-points, bands at 17 k-points) on 16 vCPUs, summing to 4.7 min.", "r²SCAN single point with band energies, 2 runs (12 atoms, bands at 1 k-point): 13 s (32 k-points) and 15 s (48 k-points) on 4 vCPUs (Intel Xeon).", "HSE06 single point with band energies (12 atoms, 32 k-points, bands at 1 k-point): 25 s on 32 vCPUs (Intel Xeon).", "HSE06 single point, 4 runs (24 atoms, cell with vacuum): from 62 s to 2.0 min (both of those: 6 k-points) on 16 vCPUs (AMD EPYC), summing to 5.9 min.", "Together these used 7.1 vCPU-hours.", "These runs were for 4 cuts of its faces together."]}}